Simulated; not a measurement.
{"formula": "Y2RhPt9", "space_group": "P4/mmm", "property": "magnetic ground state among collinear orders", "method": {"name": "r²SCAN", "program": "dft", "known_error": "On metals with no moment on V to Ni or in an f shell in our tests, it told rightly whether a magnet has a net moment or is an antiferromagnet in 4 of 7, gave moments to 7 of 18 that have no magnetic order, and made weak magnets' moments several times too large. Its competing phases and elements may have used any of our builds. Put on one zero, their energies agreed within 0.13 meV per atom in nine of ten, but about one magnetic run in fifty ended in another state."}, "notes": ["The moments are spins alone, and a site's is that within a sphere whose radius is about 0.4 of its atom's shortest bond.", "A label such as Pt1 counts that element's sites, in the structure's order.", "The values with spin–orbit coupling rest on a further run, with no atom moved and the spins started along c. All the others leave it out.", "The magnetic orders were compared without spin–orbit coupling, which is strong on Rh, and can change which is lowest.", "r²SCAN can give a metal moments that are too large, or that the real one lacks, and can choose the wrong order."], "caution": "Some of these results are doubtful; see the notes after them.", "values": {"magnetic_order": "ferromagnetic", "kind_of_order_is_decided_in_this_method": true, "net_moment_μB_per_formula_unit": 2.46, "magnetisation_T": 0.14, "site_moments_μB": {"Rh": 1.12, "Pt1": 0.32, "Pt3": 0.05, "Pt4": 0.25}, "spin_polarisation_at_fermi_level_percent": -8, "with_spin_orbit": {"sizes_of_spin_moments_μB": {"Rh": 0.94, "Pt": {"from": 0.03, "to": 0.22}}, "net_spin_moment_μB_per_formula_unit": 2.08}, "without_it_on_the_same_k_points": {"sizes_of_spin_moments_μB": {"Rh": 1.06, "Pt": {"from": 0.05, "to": 0.29}}, "net_spin_moment_μB_per_formula_unit": 2.47}, "list_of_orders": [{"order": "parallel spins", "energy_meV_per_magnetic_atom": 0}, {"order": "spins opposed in none of the Rh–Rh pairs at 4.03 Å and all at 12.19 Å", "energy_meV_per_magnetic_atom": 6.6}, {"order": "spins opposed in all of the Rh–Rh pairs at 4.03 Å and all at 12.19 Å", "energy_meV_per_magnetic_atom": 34}, {"order": "spins opposed in 1/4 of the Rh–Rh pairs at 4.03 Å and all at 12.19 Å", "energy_meV_per_magnetic_atom": 45}]}, "structure": {"cell": {"a": 4.033, "c": 12.185}, "sites": [["Y", "2g", 0, 0, 0.3299], ["Rh", "1a", 0, 0, 0], ["Pt", "1c", 0.5, 0.5, 0], ["Pt", "2e", 0, 0.5, 0.5], ["Pt", "2h", 0.5, 0.5, 0.3281], ["Pt", "4i", 0, 0.5, 0.1559]], "relaxed_in": "r²SCAN", "starting_structure": "a calculated one from the Alexandria database"}, "ground_state": {"method": "r²SCAN", "program": "dft", "energy_above_hull_meV_per_atom": 61}, "notes_on_the_results": {"notes": ["By their coarse meshes of k-points, the list's energies can be several meV off.", "The polarisation is averaged over about 0.1 eV, and is negative since it favours the minority spin.", "This is the lowest state found from nine collinear starts. The list's distances and energies, per Rh, are from rougher runs with fewer k-points, on the structure relaxed from parallel spins. With the full k-points, and relaxed only where that promised a gain, the best other state lies 5.3 meV per Rh higher. The list leaves out further states, from +55 up."]}}